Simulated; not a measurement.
{"material": "amorphous SiO₂/largely crystalline HfO₂ with an oxide layer of 50% Al and 50% Zr", "family": "dipole layers between amorphous silica and largely crystalline hafnia", "design": {"dopant": "Al", "codopant": "Zr", "share": 50}, "added_cations_1e14_per_cm2": {"Al": 3.63, "Zr": 3.63}, "method": "Learned potentials made this structure. NEP89 quenched the two films, and PET-MAD relaxed them, and then, with every mass set to 25 u, melted the middle of the stack at 5000 K, held it at 3200 K for 4.5 ps, cooled it to 1400 K in 9 ps and then to 100 K, and relaxed it. r²SCAN at 500 eV (PAW, Γ point, dipole correction) then relaxed it for up to 12 steps, towards 0.12 eV/Å. Atoms tagged 0 stayed where the potentials put them, and those tagged 2 moved as one body. The undoped stacks' and crystalline oxides' values were calculated beforehand in the DFT code, with the same PAW files. A threshold shift is the vacuum step of a blank, which is the same stack with a layer of HfO₂, less this stack's.", "check_against_measurements": "This method missed its check: for six elements, differences between mean shifts were 0.32 V off, where 0.25 was allowed and predicting no change gives 0.44. That supports a large change's direction, and not its size. The other quantities are unchecked. Measured with Al alone, in other stacks: +40 mV for each 10¹⁴/cm² (Suarez-Segovia et al., IEEE Electron Device Letters), and +0.12 V for 0.56 nm of its oxide (Zheng et al., IEEE Transactions on Electron Devices, 2022). No measured shift was compared for Zr.", "limits": "There is no silicon channel, gate metal or fixed charge, and the layer was put at the interface by hand. The potentials have no explicit long-range electrostatics. PET-MAD's energies favour large dipoles more than r²SCAN's do, so it probably exaggerates differences between layers. The slab's free faces can set its gap. The melt's height is fixed by an assumed volume for each oxide, which the added thickness mostly repeats.", "note": "This is one small glass. Its step scatters from glass to glass by 0.6 to 1.2 V, depending on the layer, so only the mean of many is a prediction. A state's shares are as the DFT code divides it among the atoms, and another division would give other shares.", "zero_of_the_shifts": "The blank only adds HfO₂ to HfO₂, which should shift nothing, yet its vacuum step lies 0.26 ± 0.05 V from that of the stack with no layer, for an unknown cause. So the zero of these shifts is unsure by about that much, and those from the blank were mostly more negative than the measured ones.", "threshold_shift_of_all_cells_V": {"mean": 0.092, "standard_error": 0.076, "cells": 128, "mean_from_the_stack_with_no_layer": 0.357}, "r2SCAN": {"vacuum_step_hafnia_less_silica_eV": -2.443, "slab_gap_eV": 3.76, "highest_filled_state_shares": {"O": 0.96, "Si": 0.02, "Hf": 0.01, "Zr": 0.02, "Al": 0.0}, "lowest_empty_state_shares": {"O": 0.41, "Si": 0.0, "Hf": 0.58, "Zr": 0.0, "Al": 0.01}, "threshold_shift_V": 1.676, "largest_force_left_eV_per_angstrom": 0.196, "dopants": {"Al": {"effective_coordination_number": 3.88, "oxygen_bond_angstrom": 1.782, "share_of_its_oxygens_on_Si": 0.13, "share_of_its_oxygens_on_Hf": 0.8}, "Zr": {"effective_coordination_number": 4.32, "oxygen_bond_angstrom": 2.015, "share_of_its_oxygens_on_Si": 0.47, "share_of_its_oxygens_on_Hf": 0.53}}, "Si_O_Si_bridges": 41, "oxygens_on_one_Si": 14, "O_O_bonds": 0}, "structure_from_the_learned_potentials": {"cell_angstrom": [10.5, 10.5, 29.0], "elements": "O Si Si O O Si Si O O Si O O O O O O Si Si O O O O O Si O O O O O Si O O Si Si Si O O O O O Si O Si O O Si O Si O O O O O O Si Si Si O Si O Si O O O O O Si Si Si O O O O O Hf O O O O O Hf O Hf O Hf O O O O Hf O O O O O Hf O Hf Hf O Hf O O Hf Hf O O O O Hf O O Hf O O Hf Hf O Hf Hf O Hf Hf O O O Hf O O O O Hf O Hf O O Hf Hf O O O O O O O O Zr Zr O Al Al O O O O Zr O O O O Zr O O Al Al O", "tags": "1000100101101101111100110000111110100111001011001001100111001011001001112222122121212212112222211222212112121122122112121111112121122112221111111111111111111111111111", "positions_angstrom": [[9.943, 5.713, 11.58], [0.858, 0.258, 6.589], [0.683, 7.931, 6.241], [0.767, 7.976, 7.872], [6.191, 3.396, 12.369], [5.648, 7.048, 6.496], [1.409, 3.101, 6.654], [4.664, 5.558, 13.195], [6.904, 7.275, 5.444], [1.982, 2.87, 12.465], [10.375, 9.375, 12.235], [8.52, 2.298, 8.117], [3.546, 3.184, 12.719], [5.615, 0.334, 11.82], [2.857, 6.079, 7.961], [1.423, 1.594, 13.25], [2.675, 7.806, 11.36], [4.897, 3.953, 13.193], [3.761, 8.85, 11.904], [1.781, 8.611, 10.213], [10.346, 3.455, 6.396], [1.143, 9.414, 5.707], [1.113, 4.176, 12.896], [9.288, 9.255, 11.05], [4.306, 6.373, 5.84], [8.108, 4.556, 6.895], [7.948, 8.412, 7.528], [8.141, 2.042, 5.644], [8.098, 10.334, 11.277], [7.621, 2.601, 9.431], [7.427, 5.428, 11.487], [1.441, 5.009, 9.864], [7.281, 0.476, 17.595], [8.178, 8.204, 5.908], [6.63, 0.11, 10.623], [1.36, 10.481, 8.112], [1.685, 6.778, 5.713], [1.774, 2.514, 10.884], [6.339, 9.411, 9.536], [2.05, 7.086, 12.678], [8.206, 0.493, 6.197], [6.148, 6.028, 7.644], [7.672, 3.886, 11.972], [6.993, 0.261, 7.292], [10.201, 5.678, 14.372], [8.709, 3.056, 17.537], [1.627, 2.932, 8.241], [8.802, 3.104, 6.72], [9.96, 9.547, 9.611], [5.395, 8.51, 7.225], [6.852, 3.969, 9.146], [8.37, 2.93, 10.837], [3.502, 6.706, 10.468], [9.749, 0.4, 6.711], [2.838, 5.842, 6.367], [2.067, 3.501, 9.66], [8.631, 6.244, 10.766], [8.543, 7.82, 11.038], [6.639, 9.308, 7.96], [1.596, 1.596, 6.021], [10.14, 4.874, 12.966], [2.412, 4.269, 6.081], [5.675, 0.693, 17.593], [6.595, 1.423, 9.697], [9.667, 7.594, 5.718], [8.064, 9.692, 5.202], [2.941, 5.605, 9.482], [0.899, 9.18, 8.962], [7.376, 5.182, 8.212], [8.469, 5.971, 9.159], [8.844, 3.874, 13.111], [3.618, 4.093, 9.582], [4.53, 6.582, 21.986], [4.2, 8.331, 23.797], [3.051, 10.082, 23.371], [7.008, 4.832, 23.751], [7.498, 0.227, 19.155], [9.453, 8.335, 23.794], [7.051, 10.085, 21.792], [7.778, 1.859, 16.792], [0.387, 1.332, 22.265], [0.851, 10.302, 15.683], [5.644, 4.831, 22.273], [8.439, 4.393, 16.727], [3.054, 3.082, 23.369], [1.756, 4.837, 23.747], [10.301, 2.799, 17.708], [7.057, 6.576, 21.79], [5.237, 3.485, 14.706], [8.926, 9.689, 19.954], [4.527, 3.082, 21.978], [4.526, 10.085, 21.987], [9.778, 6.586, 21.981], [1.755, 1.332, 23.737], [9.452, 4.837, 23.798], [1.561, 9.894, 19.44], [8.319, 7.907, 19.641], [8.307, 6.582, 23.374], [5.642, 1.334, 22.276], [9.45, 1.328, 23.793], [8.305, 3.083, 23.379], [3.268, 9.854, 14.574], [1.802, 3.086, 21.785], [4.377, 3.282, 19.45], [2.982, 6.616, 19.836], [7.057, 3.083, 21.793], [3.322, 4.704, 20.285], [9.778, 3.086, 21.989], [9.638, 6.932, 17.44], [8.709, 6.114, 15.691], [9.772, 10.082, 21.976], [7.011, 8.332, 23.743], [0.031, 8.643, 16.654], [1.802, 10.079, 21.784], [1.806, 6.582, 21.785], [0.849, 3.026, 19.346], [6.608, 6.721, 19.294], [4.196, 1.337, 23.797], [7.673, 9.584, 14.734], [3.054, 6.581, 23.372], [1.354, 7.516, 15.622], [4.736, 10.04, 19.243], [10.002, 6.536, 19.375], [2.52, 3.167, 18.347], [0.177, 4.7, 20.171], [1.778, 9.004, 17.658], [0.393, 4.836, 22.27], [6.144, 8.394, 13.812], [1.758, 8.334, 23.741], [8.948, 0.405, 14.099], [0.265, 8.366, 20.242], [8.305, 10.081, 23.373], [7.008, 1.336, 23.752], [2.898, 10.238, 16.452], [3.177, 8.732, 19.943], [4.198, 4.828, 23.792], [0.391, 8.336, 22.266], [5.64, 8.333, 22.273], [4.854, 3.448, 17.484], [8.151, 2.818, 19.043], [5.931, 4.605, 20.071], [4.427, 9.063, 17.331], [4.33, 6.934, 15.417], [0.507, 1.191, 20.143], [3.486, 1.723, 16.07], [8.256, 5.428, 19.629], [4.753, 9.801, 13.272], [5.55, 2.035, 15.934], [2.526, 4.599, 15.647], [7.575, 3.912, 20.172], [5.618, 6.678, 14.178], [6.03, 0.446, 14.755], [7.125, 6.02, 14.647], [4.522, 6.521, 18.548], [9.105, 8.188, 15.129], [2.346, 6.279, 14.583], [5.754, 8.416, 20.114], [5.092, 1.44, 20.151], [6.658, 7.07, 17.355], [3.024, 0.512, 18.614], [0.332, 0.062, 13.757], [1.43, 6.438, 18.772], [7.815, 9.77, 16.698], [3.169, 3.401, 16.691], [4.914, 7.379, 17.034], [10.073, 9.892, 18.377]]}, "structure_after_r2SCAN": {"cell_angstrom": [10.5, 10.5, 29.0], "elements": "O Si Si O O Si Si O O Si O O O O O O Si Si O O O O O Si O O O O O Si O O Si Si Si O O O O O Si O Si O O Si O Si O O O O O O Si Si Si O Si O Si O O O O O Si Si Si O O O O O Hf O O O O O Hf O Hf O Hf O O O O Hf O O O O O Hf O Hf Hf O Hf O O Hf Hf O O O O Hf O O Hf O O Hf Hf O Hf Hf O Hf Hf O O O Hf O O O O Hf O Hf O O Hf Hf O O O O O O O O Zr Zr O Al Al O O O O Zr O O O O Zr O O Al Al O", "tags": "1000100101101101111100110000111110100111001011001001100111001011001001112222122121212212112222211222212112121122122112121111112121122112221111111111111111111111111111", "positions_angstrom": [[9.942, 5.751, 11.5], [0.858, 0.258, 6.589], [0.683, 7.931, 6.241], [0.767, 7.976, 7.872], [6.2, 3.427, 12.428], [5.648, 7.048, 6.496], [1.409, 3.101, 6.654], [4.682, 5.632, 13.098], [6.904, 7.275, 5.444], [1.976, 2.946, 12.464], [10.317, 9.464, 12.238], [8.52, 2.298, 8.117], [3.543, 3.221, 12.752], [5.586, 0.328, 11.825], [2.857, 6.079, 7.961], [1.339, 1.718, 13.268], [2.622, 7.808, 11.367], [4.891, 4.043, 13.187], [3.701, 8.84, 11.947], [1.767, 8.632, 10.222], [10.346, 3.455, 6.396], [1.143, 9.414, 5.707], [1.126, 4.277, 12.866], [9.254, 9.287, 11.031], [4.306, 6.373, 5.84], [8.108, 4.556, 6.895], [7.948, 8.412, 7.528], [8.141, 2.042, 5.644], [8.071, 10.373, 11.235], [7.616, 2.601, 9.431], [7.423, 5.446, 11.47], [1.436, 5.005, 9.853], [7.078, 0.707, 17.608], [8.178, 8.204, 5.908], [6.592, 0.123, 10.608], [1.36, 10.481, 8.112], [1.685, 6.778, 5.713], [1.798, 2.541, 10.894], [6.316, 9.417, 9.534], [1.944, 7.12, 12.673], [8.206, 0.493, 6.197], [6.148, 6.028, 7.644], [7.666, 3.91, 11.968], [6.993, 0.261, 7.292], [10.186, 5.828, 14.264], [8.584, 3.238, 17.358], [1.627, 2.932, 8.241], [8.802, 3.104, 6.72], [9.952, 9.543, 9.603], [5.395, 8.51, 7.225], [6.852, 3.969, 9.146], [8.356, 2.929, 10.85], [3.461, 6.712, 10.49], [9.749, 0.4, 6.711], [2.838, 5.842, 6.367], [2.085, 3.507, 9.648], [8.602, 6.283, 10.734], [8.511, 7.85, 11.05], [6.639, 9.308, 7.96], [1.596, 1.596, 6.021], [10.146, 4.948, 12.889], [2.412, 4.269, 6.081], [5.467, 0.761, 17.601], [6.559, 1.449, 9.702], [9.667, 7.594, 5.718], [8.064, 9.692, 5.202], [2.93, 5.615, 9.481], [0.899, 9.18, 8.962], [7.376, 5.182, 8.212], [8.455, 6.0, 9.139], [8.862, 3.95, 13.097], [3.625, 4.114, 9.587], [4.274, 6.723, 21.926], [3.944, 8.472, 23.736], [2.795, 10.222, 23.311], [6.753, 4.973, 23.69], [7.42, 0.637, 19.159], [9.197, 8.475, 23.734], [6.796, 10.226, 21.731], [7.422, 2.158, 16.85], [0.132, 1.473, 22.204], [0.57, 10.485, 15.637], [5.388, 4.972, 22.212], [8.329, 4.616, 16.643], [2.798, 3.222, 23.308], [1.501, 4.978, 23.687], [10.143, 2.803, 17.335], [6.801, 6.717, 21.729], [5.15, 3.642, 14.742], [8.652, 9.85, 19.933], [4.272, 3.223, 21.918], [4.27, 10.225, 21.926], [9.523, 6.726, 21.921], [1.499, 1.473, 23.677], [9.196, 4.978, 23.737], [1.278, 10.045, 19.384], [8.02, 8.092, 19.558], [8.052, 6.723, 23.314], [5.386, 1.475, 22.215], [9.194, 1.468, 23.732], [8.05, 3.224, 23.319], [3.006, 10.013, 14.507], [1.546, 3.227, 21.724], [3.978, 3.384, 19.515], [2.698, 6.769, 19.776], [6.802, 3.223, 21.732], [3.13, 4.923, 20.343], [9.522, 3.227, 21.928], [9.371, 7.115, 17.37], [8.637, 6.293, 15.541], [9.516, 10.223, 21.916], [6.755, 8.472, 23.682], [-0.294, 8.878, 16.636], [1.546, 10.22, 21.723], [1.55, 6.722, 21.724], [0.26, 3.119, 19.215], [6.311, 6.888, 19.195], [3.941, 1.477, 23.736], [7.438, 9.798, 14.728], [2.798, 6.722, 23.312], [1.065, 7.721, 15.596], [4.422, 10.164, 19.179], [9.713, 6.702, 19.303], [2.082, 3.311, 18.461], [-0.111, 4.862, 20.107], [1.477, 9.161, 17.613], [0.137, 4.977, 22.209], [5.947, 8.543, 13.879], [1.503, 8.475, 23.681], [8.717, 0.571, 14.019], [-0.024, 8.513, 20.193], [8.05, 10.222, 23.313], [6.752, 1.477, 23.691], [2.577, 10.37, 16.371], [2.879, 8.871, 19.898], [3.943, 4.968, 23.731], [0.136, 8.476, 22.206], [5.384, 8.474, 22.212], [4.45, 3.524, 17.548], [8.425, 3.136, 19.025], [5.679, 4.643, 19.966], [4.095, 9.208, 17.26], [4.093, 7.034, 15.34], [0.177, 1.314, 20.097], [3.14, 1.876, 16.079], [7.942, 5.613, 19.532], [4.566, 9.933, 13.27], [5.185, 2.181, 15.973], [2.231, 4.756, 15.743], [7.349, 4.046, 20.052], [5.454, 6.792, 14.167], [5.768, 0.602, 14.8], [6.993, 6.17, 14.63], [4.225, 6.667, 18.47], [8.852, 8.364, 15.067], [2.012, 6.406, 14.615], [5.475, 8.58, 20.05], [4.834, 1.548, 20.118], [6.35, 7.337, 17.307], [2.74, 0.666, 18.578], [0.117, 0.25, 13.7], [1.143, 6.589, 18.72], [7.721, 10.062, 16.692], [2.752, 3.515, 16.8], [4.608, 7.537, 16.956], [9.814, 10.046, 18.36]]}, "run_times": ["melt and quench of 2 cells with the learned potential PET-MAD, 64 runs (166 atoms): 2,160 to 4,729 s each on 4 vCPUs (Intel Xeon).", "r²SCAN relaxation, 128 runs (166 atoms): 83 to 837 s each on 16 vCPUs (AMD EPYC, Intel Xeon).", "HSE06 single point, 4 runs (166 atoms): 379 to 714 s each on 16 vCPUs (AMD EPYC, Intel Xeon)."]}